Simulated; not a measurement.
{"formula": "CuMg5Cl12", "space_group": "C2/m", "property": "electric field gradients and quadrupole couplings", "method": {"name": "r²SCAN+U+rVV10 (U = 3 eV on Cu)", "program": "dft", "known_error": "In our tests on 74 crystals, none a known magnet or with a U, 83 quadrupole couplings lay typically 10% from the measured ones, but small ones can be far off, and in four salts with nearly degenerate d orbitals Fe's Mössbauer splittings were mostly 1.6 to 3 times too large."}, "notes": ["The gradients are for atoms at rest. Vzz is the tensor's principal value of largest size. A coupling is the size of eQVzz/h, for the isotope's tabulated quadrupole moment Q (Stone, IAEA, INDC(NDS)-0833, 2021). A site's number counts its element's sites in the structure's order.", "The gradients are those of the magnetic state, whose order, uneven filling of the orbitals or slight distortion can give a site a gradient or an asymmetry that the structure's symmetry forbids. Where it makes a site's atoms differ, the largest is given. An NQR line leaves out the hyperfine field of that order, which would split it.", "The remaining notes are on the crystal's structure and ground state.", "In our tests on five chlorides and bromides, the gap in r²SCAN with a U was up to 1.5 eV too narrow.", "r²SCAN+U+rVV10 can choose the wrong magnetic order, or give one to a crystal that really has none."], "caution": "Some of these results are doubtful; see the notes after them.", "values": {"sites": {"Cu": {"Vzz_1e21_V_per_m2": -20.4, "asymmetry": 0.03, "Vzz_axis": "at 90° to its shortest bond (to Cl)", "isotope": "63Cu", "quadrupole_coupling_size_MHz": 109, "highest_NQR_line_MHz": 54.4}, "Mg1": {"Vzz_1e21_V_per_m2": 0.25, "asymmetry": 0.02, "isotope": "25Mg", "quadrupole_coupling_size_MHz": 1.2, "highest_NQR_line_MHz": 0.361}, "Mg2": {"Vzz_1e21_V_per_m2": 0.73, "asymmetry": 0.45, "isotope": "25Mg", "quadrupole_coupling_size_MHz": 3.5, "highest_NQR_line_MHz": 1.01}, "Mg3": {"Vzz_1e21_V_per_m2": 0.34, "asymmetry": 0.07, "isotope": "25Mg", "quadrupole_coupling_size_MHz": 1.62, "highest_NQR_line_MHz": 0.485}, "Cl1": {"Vzz_1e21_V_per_m2": -2.04, "asymmetry": 0.36, "isotope": "35Cl", "quadrupole_coupling_size_MHz": 4.03, "highest_NQR_line_MHz": 2.06}, "Cl2": {"Vzz_1e21_V_per_m2": 2.21, "asymmetry": 0.95, "isotope": "35Cl", "quadrupole_coupling_size_MHz": 4.37, "highest_NQR_line_MHz": 2.49}, "Cl3": {"Vzz_1e21_V_per_m2": 7.97, "asymmetry": 0.31, "isotope": "35Cl", "quadrupole_coupling_size_MHz": 15.7, "highest_NQR_line_MHz": 8.0}, "Cl4": {"Vzz_1e21_V_per_m2": -1.9, "asymmetry": 0.37, "isotope": "35Cl", "quadrupole_coupling_size_MHz": 3.76, "highest_NQR_line_MHz": 1.92}}}, "structure": {"cell": {"a": 6.311, "b": 10.681, "c": 11.9, "beta": 101.58}, "sites": [["Cu", "2a", 0, 0, 0], ["Mg", "2d", 0, 0.5, 0.5], ["Mg", "4g", 0, 0.338, 0], ["Mg", "4h", 0, 0.1666, 0.5], ["Cl", "4i", 0.1234, 0, 0.3824], ["Cl", "4i", 0.3038, 0, 0.8759], ["Cl", "8j", 0.196, 0.1589, 0.1125], ["Cl", "8j", 0.1223, 0.3329, 0.3818]], "relaxed_in": "r²SCAN+U+rVV10 (U = 3 eV on Cu)", "starting_structure": "a calculated one from the Alexandria database"}, "ground_state": {"method": "r²SCAN+U+rVV10", "program": "dft", "energy_above_hull_meV_per_atom": 13, "magnetic_order": "ferromagnetic", "kind_of_order_is_decided_in_this_method": false}, "notes_on_the_results": {"notes": ["By Löwdin's projections, Cu's d orbitals hold 9.40 electrons, and dxy + dx²−y² − (dxz + dyz)/2 − dz² is −0.57, with z along the axis of Vzz. These counts move charge from anions to cations, so they compare only between sites with like neighbours, and to about 0.03 electron. A positive imbalance makes Vzz more positive, but uneven p orbitals, which aren't counted, often outweigh it.", "Where the asymmetry is near 1, Vzz's sign and axis say little.", "The remaining notes are on the crystal's structure and ground state.", "The magnetic order is undecided, since the lowest states are too close to rank with confidence.", "The electrons with a U may settle in several states, and this is the lowest that a search found in this cell."]}, "run_times": {"this_property": ["r²SCAN+U+rVV10 single point with electric field gradients (18 atoms, 108 k-points, spin-polarised): 60 s on 16 vCPUs (Intel Xeon).", "r²SCAN+U+rVV10 single point (18 atoms, 108 k-points, spin-polarised): 60 s on 16 vCPUs (Intel Xeon).", "Together these used 32 vCPU-minutes."]}}